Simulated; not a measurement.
{"formula": "Sr2Zn2SnSi", "space_group": "P-6m2", "property": "plasma frequency and Fermi velocity", "method": {"name": "r²SCAN", "program": "The DFT code and BoltzTraP2 26.3.1", "known_error": "In our tests on 28 metals, its plasma frequencies missed the measured ones by 13% in the median and were mostly too high, most of all in the magnets Fe and FeSn, at 1.7 and 2.6 times the measured."}, "notes": ["BoltzTraP2 interpolated the bands from 288 irreducible k-points. The sums over the Fermi surface are at 300 K, without spin–orbit coupling. The plasma frequency is Drude's, unscreened. All electrons are taken to have one mean free path λ, which isn't calculated. Correlations that make electrons heavier are left out."], "values": {"plasma_frequency_eV": 1.83, "rms_fermi_velocity_1e5_m_per_s": 3.74, "resistivity_times_mean_free_path_1e-16_ohm_m2": 67.4, "lowest_plasma_frequency_eV": 0.83, "highest_plasma_frequency_eV": 2.17, "resistivity_times_mean_free_path_along_best_axis_1e-16_ohm_m2": 50.4, "resistivity_times_mean_free_path_along_worst_axis_1e-16_ohm_m2": 207}, "structure": {"cell": {"a": 4.448, "c": 9.147}, "sites": [["Sr", "2g", 0, 0, 0.2403], ["Zn", "1c", "1/3", "2/3", 0], ["Zn", "1f", "2/3", "1/3", 0.5], ["Sn", "1d", "1/3", "2/3", 0.5], ["Si", "1e", "2/3", "1/3", 0]], "relaxed_in": "r²SCAN", "starting_structure": "a calculated one from the Open Quantum Materials Database"}, "ground_state": {"method": "r²SCAN", "program": "dft", "energy_above_hull_meV_per_atom": 30, "magnetic_order": "none"}, "notes_on_the_results": {"notes": ["The plasma frequency is 2.17 eV in the ab plane and 0.83 along c, with a root mean square of 1.83. On their own k-mesh, these sums have 0.24 states per eV and atom at the Fermi level.", "The resistivity times λ is 50.4 × 10⁻¹⁶ Ω m² in the ab plane and 207 along c, with a harmonic mean of 67.4."]}, "run_times": {"this_property": ["r²SCAN single point with band energies, 2 runs (6 atoms, 405 k-points): 14 s (bands at 48 k-points) and 20 s (bands at 108 k-points) on 4 vCPUs (AMD EPYC).", "r²SCAN single point with band energies, 3 runs (6 atoms, 405 k-points): from 7 s (bands at 288 k-points) to 14 s (bands at 320 k-points) on 16 vCPUs (AMD EPYC), summing to 33 s.", "BoltzTraP2, band interpolation and Boltzmann transport, 3 runs (6 atoms, 6 bands): from 5 s (48 irreducible k-points) to 7 s (288 irreducible k-points) on 4 vCPUs (AMD EPYC), summing to 17 s.", "Together these used 12 vCPU-minutes."]}}